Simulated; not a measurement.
{"film": "ZrSi2", "face": "ZrSi₂(021)", "precursor": "ZrBr4", "co_reactants": ["SiCl4", "H2"], "about": "A calculated cycle of thermal atomic layer deposition (ALD), in growth on one face of the film itself, so it says nothing of nucleation on another material. Its values are calculated, and use a measurement only where they say so. The precursor and the process may never have been tried, and volatility wasn't calculated. * marks an adsorbed species, (g) a gas and (s) a solid. Formulas show which atoms are joined, and no multiple bonds.", "caveat": "In rev-vdW-DF2's tests of this slab with Cl, CO and an adatom, a finer k-mesh than the energies' moved an energy of adsorption by up to 0.02 eV (1.3%), a wider cell (where the site was the same) by 0.03 eV (2.3%), and more held layers by 0.10 eV (7.1%), where the percentages are of those energies' mean size. By rev-vdW-DF2's static energies this ending would take up more Si even at the film's Si-poor limit, so a lone fragment here binds to a face that would probably be partly covered.", "series": ["Thermal ALD on ZrSi₂(021) with SiCl4 and then H2, in which the metal's precursor changes", "Thermal ALD on ZrSi₂(021) from ZrBr4, in which the co-reactant changes", "Thermal ALD from ZrBr4 and SiCl4 and then H2, in which the film or its face changes"], "conditions": "ZrBr4 at 10 Pa for 2 s, then SiCl4 at 100 Pa for 10 s, then H2 at 100 Pa for 10 s, each followed by 5 s in vacuum.", "method": {"slab": "The slab was cut from the crystal at rev-vdW-DF2's lattice (a = 3.698, b = 14.789, c = 3.674 Å), and is 8.9 Å thick, with its lowest 56% of atoms held and Si outermost. In rev-vdW-DF2 it had the lowest surface energy, by only 2.8%, of 36 endings of 9 low-index faces that aren't polar, each in its smallest cell, at chemical potentials midway between those of the film's equilibria with its two neighbouring solids.", "dft": "Plane-wave PAW DFT in our DFT code. Each adsorbed fragment and each step was calculated alone on a slab about 11 to 14 Å wide. Learned potentials proposed poses and paths, and rev-vdW-DF2 gave the structures and the adsorbates' harmonic vibrations. r²SCAN+rVV10, optB88-vdW and RPBE are single points on those. optB88-vdW is close kin to rev-vdW-DF2, so their agreement shows little. RPBE has no dispersion, and can leave a molecule unbound on those structures, which acts as a false barrier to its landing, so its kinetics means little for bulky precursors.", "network": "The steps were listed by rule: the loss of each ligand, the scissions of small fragments, chosen transfers of H and of ligands, and the ways to volatile products. A step outside that list may be faster. A metal complex or silane that any of our cycles doses is taken only in the pose in which it lands, even where a step makes it on the face. Some have a form that is lower by 0.2 to about 2 eV, so such a step can be far too slow.", "rates": "Harmonic transition-state theory, on the adsorbates' own modes less a saddle's lowest, with those under 50 cm⁻¹ raised to that, and ideal gases with their full entropy. There's no tunnelling, and equivalent paths count once. Diffusion and a molecule's landing in its adsorbed state are assumed to have no barrier. An atom joins or leaves a solid, with no barrier, as a bare adatom. On a flat face a lone one usually lies well above the solid, so the last ligand may leave more easily at a real step or island. A metal atom can also do so with one of the face's O, as at a kink, and in a further run with one halogen. Either can give etching, which may or may not be real. Where DFT's layers of a compound film's own elements, or of Al or Zn, gather into islands, atoms also pass straight between those and the solids, which can speed etching as well as growth, though a step's values are a lone adatom's. Other atoms first have to leave theirs.", "simulation": "Our own mean-field rate equations, with 15 sites a nm² and nothing fitted to measurements, ran from the clean face for up to 100 cycles. Residues can go on building up for thousands, so even a growth that isn't marked as still changing may later fall, or stop. By-products never return, one with a metal, Si or B but no C or H leaves no faster than its vapour pressure in that functional allows (where it isn't also a reactant, and the calculated solids and 100 Pa of O2 can make it up; RPBE's is often many powers of ten above the others', and can give false etching), and the face keeps its structure. In a cycle, residues stay on top and block the face, and a solid that their chemical potentials favour is only noted. The precursor was also run by itself, on the steps that all its cycles on this face share, and once more with its metal's carbides, nitrides, oxides and phosphides free to grow and one atomic layer of the film within reach. Any carbon of its own can also become graphite, with no barrier, in a third such run, and in no other. In those three its own O, and its N except on a nitride, are crowded as its other fragments are. No other solid has a surface of its own, so the model can miss the growth of an oxide that ends a real window. The cycles ended sooner only where they repeated exactly, or were very slow to integrate. Any others are marked as still changing if their deposit varied by over 5% plus 0.005 atoms a nm² in the last 30, unless they swing. A swing's mean can depend on the time steps. The metal and each calculated compound of the film's two elements can grow, with no barrier to nucleation or to mixing, though a bare metal atom reaches a compound only through its pure solid, and one atomic layer of the earlier film can react in each cycle, or in the whole of a reactant's run by itself. Many windows rest on that depth. Si or B that nothing takes up stays adsorbed, so its dose limits itself by assumption. Bare foreign adatoms that are under 1e-20 a site name no solid, unless the face also holds islands of them, or bare carbon chains.", "crowding": "A fragment's binding weakens as in DFT's layers of it, or of one with the same two or more atoms other than H, and steeply beyond the densest, which a small cell can make too sharp for a large ligand. Any other, and NH3, is raised by the layer's spreading pressure times its van der Waals footprint, and if it's volatile by at most its binding. Any attraction in DFT's layers is left out, unless single atoms gather into islands. A gas with a calculated vapour pressure counts as volatile above 1e-4 Pa, a sharp switch that can itself start or stop the growth. Only this cycle's own layers lend their curves, so another cycle on this face may crowd the same fragment differently. A molecule that may lie on top of the layer takes almost no room, so one that evaporates slowly can pile up past a layer. A metal complex's saddle is raised as its reactants are, and any other by the mean of its two sides. There are no hydrogen bonds between unlike species, so NH3 and H2O are hindered too much. In 5678 of our rev-vdW-DF2 calculations of a fragment or a saddle in a layer of another, made after this rule was chosen, the mean rise was 0.52 eV, and 0.80 eV by this rule, whose mean error was 0.50 eV (77% of the rises' mean size). 40% of those layers were of O, CO, Cl or F, and 75% on pure metals. A full layer can jam, since a step's products need their whole size in it, which can give a false lack of growth. Growth can be very sensitive to those sizes: making one residue 7% smaller cut one cycle's a hundredfold, and giving fragments that differ only in H their own sizes, in place of one, moved some onsets by over 200 K, in several functionals alike. The model also assumes that H crowds only H, that bare metal atoms crowd only each other, that a co-reactant's own O, N, halogen, Si, B, Al or Zn species crowd only each other (but for O beside a halide or oxide precursor), and that all the rest crowd each other. In DFT's layers those groups do crowd each other. The assumption stands in for a real layer's defects and for reactions on top of it, so the groups' amounts can add up to more than a real face holds. One further run has a single group."}, "checks_against_measurements": ["This model missed our pass mark against published processes (70% of each outcome right, and temperatures within 50 K, better than guessing their median and 75% in order). So did an earlier version, whose cases guided its changes. It ran at its own doses, on flat faces, and is fitted to no case, but wasn't built blind to any. Growth counted, self-limited or not, at any temperature that the paper tried, unless one foreign solid stayed favoured. The figures are rev-vdW-DF2's. Its new cases are too few for a pass. Of 6 processes that grew the metal, it grew it in 3, but all of those are just old cases with one more dose. In 6 that grew an oxide or a nitride, it grew no metal, but nothing else either. For 7 precursors, its temperatures of decomposition were a mean 219 K from the published ones (42% of the absolute temperature; +162 K with its sign), or 120 K (23%; +40 K) if their carbon can become graphite, against 85 K for guessing their median. Many of the published ones are only upper bounds, and one is disputed. On the old cases, which are no test of the changes, it grew the metal in 19 of the 24 that did (RPBE in 4, and rev-vdW-DF2 in 2 if every adsorbate crowds every other), and wrongly in 3 of the 11 that didn't. It was off by 78 K (16%; +58 K) in 18 lowest reported temperatures of growth, against 47 K for guessing, and by 267 K (50%; +255 K) in 8 of decomposition, or 126 K (24%; +37 K) with graphite, against 86 K. Temperatures outside 50 to 650 °C count as those ends, and without graphite 9 of the 15 precursors didn't decompose below 650 °C. Most of the processes that grew the metal burn the ligands of Ru, Rh or Ir, and none confirms the model's growth from a chloride, or of a silicide or an aluminide.", "The model also missed our pass mark on published processes for Co, Cu, Ni, Pt, W and four nitrides, with no silicide or aluminide among them. They were listed beforehand, but the model was then changed after runs on closely related cycles, and a few weren't calculated. In rev-vdW-DF2 it grew the metal in 13 of 15 that did (7 if every adsorbate crowds every other, and 4 in RPBE), though two of those were only a Cu precursor's own decomposition. The count stayed at 13 until more of nitrogen's steps were added, which made it 14, but that came after these results had been seen, so the gain is no test. It grew the metal in just 2 of 12 more that had been set aside as poorer tests. It grew a conducting nitride in 2 of 10 that did, and only from 450 °C. Of 28 that gave an oxide, another nitride or nothing, it wrongly grew the conductor in 11 (4 with that crowding), and nothing in 14. With O₂ or O₃ as the only co-reactant, all 12 processes of Co, Cu, Ni and W really gave oxides, but it gave the metal in 7. It was off by a mean 122 K (23% of the absolute temperature; +89 K with its sign) in 11 lowest reported temperatures of growth, most of all on the nitrides, against 79 K for guessing their median. In 11 temperatures of decomposition, many only bounds and none on Cu or Ni, it was off by 264 K (51%; +264 K), or 135 K (26%; +84 K) with graphite, against 66 K. Those figures count as 650 °C the 2 that didn't grow below that, and the 7 that didn't decompose (1 with graphite).", "Against the tabulated enthalpies of 26 whole reactions of 12 precursors (halides, carbonyls and RuO₄), for each molecule of precursor, the mean absolute error was 1.57 eV (47% of the mean size) in rev-vdW-DF2, 1.59 (47%) in r²SCAN+rVV10, 1.94 (57%) in optB88-vdW and 1.76 (52%) in RPBE. Every one was too far uphill in every method, so the methods' spread doesn't show this error. VASP repeated three of them in all but RPBE, and was a further 0.05 to 0.36 eV uphill (2% to 13% of the error). In rev-vdW-DF2, 93 differences between them of over 0.3 eV (5.1 on average) were 15% off, and 95% had the right sign. So rev-vdW-DF2 missed our pass mark (0.5 eV and 15%). For 3 that burn two precursors' ligands, the mean absolute error was 5.53 eV (8.9% of the mean size) in rev-vdW-DF2, 4.46 (7.1%) in r²SCAN+rVV10, 5.67 (9.1%) in optB88-vdW and 4.88 (7.8%) in RPBE. So rev-vdW-DF2 missed our pass mark (the same).", "Against 15 barriers of small molecules on Ru, Rh, Ir and NiAl, derived from measurements (three are those of functionals that match molecular beams, one of them RPBE), the mean absolute error was 0.41 eV (46% of the mean size) in rev-vdW-DF2, 0.50 (55%) in r²SCAN+rVV10, 0.35 (39%) in optB88-vdW and 0.16 (18%) in RPBE. On average rev-vdW-DF2 put the 7 from the gas 0.56 eV (77%) too low, the 5 splittings on the surface 0.29 eV (31%) too low and the 3 recombinations 0.28 eV (22%) too high. In rev-vdW-DF2, 29 differences between them of over 0.2 eV (0.87 on average) were 58% off, and 86% had the right sign. So rev-vdW-DF2 missed our pass mark (0.2 eV and 25%, with differences under 50% off and 85% right in sign). RPBE met it. Trends between faces are barely tested. No measured case had a halogen, a precursor or a large ligand, or was on Mo or a silicide.", "Against 9 binding energies of H, O and small molecules on Ru, Rh and Ir, derived from measurements, the mean absolute error was 0.33 eV (29% of the mean size) in rev-vdW-DF2, 0.49 (43%) in r²SCAN+rVV10, 0.33 (29%) in optB88-vdW and 0.29 (25%) in RPBE. In rev-vdW-DF2, all of them were too strong. RPBE's error is mostly that of NH₃ and two alkanes, which it binds too weakly or not at all. In rev-vdW-DF2, 7 differences between them of over 0.2 eV (0.61 on average) were 25% off, and 100% had the right sign. So rev-vdW-DF2 missed our pass mark (0.2 eV and 25%, with differences under 50% off and 85% right in sign). Trends between faces are barely tested. No measured case had a halogen, a precursor or a large ligand, or was on Mo or a compound."], "this_network": {"fragments": 48, "steps": {"with a saddle": 61, "with no saddle on their lowest proposed path": 1, "with an estimated top": 5, "dropped, since a fragment of theirs falls apart by itself": 2}, "layers": 8}, "how_steps_are_given": "Each functional's list is the reaction energy and the barrier (electronic, in eV), and log10 of the rate constant per second at 200, 300 and 400 °C. All are for the bare face, and count from reactants that lie apart, so crowding changes them. A rate is the constant times each reactant's coverage, and a landing's is for one site at its dose's pressure. The bonds and the prefactor are rev-vdW-DF2's, and the prefactor goes with the electronic barrier at 300 °C. The lists of fastest steps rank only scissions, chosen transfers and desorption, and not additions or most other reverse steps, which may be faster.", "cycle": {"simulation": "rev-vdW-DF2's at 400 °C", "outcome": "no growth of ZrSi2", "route": "A closed route for one unit of film, which doesn't run at any useful rate. It's pieced together from the commonest steps in any of that simulation's cycles, with a preference for taking up a co-reactant and for ordinary by-products.", "net": {"reaction": "ZrBr4(g) + 2 SiCl4(g) + 6 H2(g) → ZrSi2(s) + 4 HBr(g) + 8 HCl(g)", "electronic energy, and free energy at 200, 300 and 400 °C with each gas at 1 bar, in eV": {"rev-vdW-DF2": [9.41, 7.12, 6.65, 6.19], "r²SCAN+rVV10": [10.14, 7.85, 7.38, 6.91], "optB88-vdW": [10.21, 7.92, 7.45, 6.99], "RPBE": [9.14, 6.85, 6.38, 5.92]}, "agreement": "The functionals agree on the sign at 300 °C, where they differ by up to 1.07 eV, or 15% of its mean size."}, "doses": [{"dose": "ZrBr4", "sum": "ZrBr4(g) + 2 Si* → ZrSi2(s) + 4 Br*", "steps": [{"step": "ZrBr4(g) → ZrBr4*", "rev-vdW-DF2": [-1.75, 0.0, 3.6, 3.6, 3.5], "r²SCAN+rVV10": [-1.73, 0.0, 3.6, 3.6, 3.5], "optB88-vdW": [-1.71, 0.0, 3.6, 3.6, 3.5], "RPBE": [-0.05, 0.0, -1.3, -1.1, -1.0]}, {"step": "ZrBr4* → ZrBr3* + Br*", "rev-vdW-DF2": [-0.87, 0.31, 9.3, 9.9, 10.3], "r²SCAN+rVV10": [-0.97, 0.23, 10.1, 10.5, 10.8], "optB88-vdW": [-0.78, 0.29, 9.5, 10.0, 10.4], "RPBE": [-0.75, 0.18, 10.7, 11.0, 11.2], "bonds_at_the_saddle": "Zr–Br 3.45 Å", "log10_prefactor": 12.6}, {"step": "ZrBr3* → ZrBr2* + Br*", "rev-vdW-DF2": [-0.07, 0.67, 5.6, 6.9, 7.8], "r²SCAN+rVV10": [-0.16, 0.77, 4.6, 6.0, 7.0], "optB88-vdW": [-0.05, 0.69, 5.4, 6.7, 7.6], "RPBE": [-0.26, 0.67, 5.6, 6.8, 7.7], "bonds_at_the_saddle": "Zr–Br 3.55 Å", "log10_prefactor": 12.8}, {"step": "ZrBr2* → ZrBr* + Br*", "rev-vdW-DF2": [0.05, 0.73, 4.9, 6.2, 7.2], "r²SCAN+rVV10": [0.0, 0.84, 3.7, 5.2, 6.3], "optB88-vdW": [0.07, 0.74, 4.8, 6.1, 7.1], "RPBE": [0.0, 0.77, 4.5, 5.9, 6.9], "bonds_at_the_saddle": "Zr–Br 3.17 Å", "log10_prefactor": 12.6}, {"step": "ZrBr* → Zr* + Br*", "rev-vdW-DF2": [0.58, 1.1, 0.6, 2.6, 4.1], "r²SCAN+rVV10": [0.59, 1.26, -1.1, 1.2, 2.9], "optB88-vdW": [0.66, 1.17, -0.1, 2.1, 3.6], "RPBE": [0.82, 1.42, -2.8, -0.1, 1.7], "bonds_at_the_saddle": "Zr–Br 3.37 Å", "log10_prefactor": 12.3}, {"step": "Zr* → Zr(s)", "reaction_energy_eV": {"rev-vdW-DF2": 0.42, "r²SCAN+rVV10": 0.54, "optB88-vdW": 0.37, "RPBE": 0.44}}, {"step": "1/2 Zr(s) + Si* → 1/2 ZrSi2(s)", "times": "2", "reaction_energy_eV": {"rev-vdW-DF2": -0.78, "r²SCAN+rVV10": -0.8, "optB88-vdW": -0.73, "RPBE": -0.72}}]}, {"dose": "SiCl4", "sum": "2 SiCl4(g) → 8 Cl* + 2 Si*", "steps": [{"step": "SiCl4(g) → SiCl4*", "times": "2", "rev-vdW-DF2": [-0.36, 0.0, 4.8, 4.8, 4.7], "r²SCAN+rVV10": [-0.38, 0.0, 4.8, 4.8, 4.7], "optB88-vdW": [-0.47, 0.0, 4.8, 4.8, 4.7], "RPBE": [0.21, 0.21, -0.8, -0.1, 0.4]}, {"step": "SiCl4* → SiCl3* + Cl*", "times": "2", "note": "Its top is the highest of several saddles.", "rev-vdW-DF2": [-1.69, 0.3, 9.2, 9.7, 10.1], "r²SCAN+rVV10": [-1.77, 0.36, 8.5, 9.2, 9.6], "optB88-vdW": [-1.61, 0.33, 8.9, 9.5, 9.9], "RPBE": [-1.07, 0.73, 4.6, 5.9, 6.9], "bonds_at_the_saddle": "Si–Cl 2.12 Å", "log10_prefactor": 12.3}, {"step": "SiCl3* → SiCl2* + Cl*", "times": "2", "rev-vdW-DF2": [-0.67, 0.3, 9.2, 9.7, 10.1], "r²SCAN+rVV10": [-0.72, 0.5, 7.1, 8.0, 8.6], "optB88-vdW": [-0.58, 0.37, 8.4, 9.1, 9.6], "RPBE": [-0.63, 0.5, 7.1, 8.0, 8.6], "bonds_at_the_saddle": "Cl–Si 2.75 Å", "log10_prefactor": 12.4}, {"step": "SiCl2* → SiCl* + Cl*", "times": "2", "rev-vdW-DF2": [-0.87, 0.21, 10.0, 10.4, 10.7], "r²SCAN+rVV10": [-0.89, 0.34, 8.7, 9.3, 9.8], "optB88-vdW": [-0.77, 0.26, 9.5, 10.0, 10.3], "RPBE": [-0.78, 0.3, 9.1, 9.6, 10.0], "bonds_at_the_saddle": "Si–Cl 2.30 Å", "log10_prefactor": 12.3}, {"step": "SiCl* → Cl* + Si*", "times": "2", "rev-vdW-DF2": [-0.39, 0.64, 5.8, 7.0, 7.8], "r²SCAN+rVV10": [-0.43, 0.83, 3.8, 5.3, 6.4], "optB88-vdW": [-0.43, 0.59, 6.3, 7.4, 8.2], "RPBE": [-0.15, 0.93, 2.7, 4.4, 5.6], "bonds_at_the_saddle": "Si–Cl 2.58 Å", "log10_prefactor": 12.6}]}, {"dose": "H2", "sum": "6 H2(g) + 4 Br* + 8 Cl* → 4 HBr(g) + 8 HCl(g)", "steps": [{"step": "H2(g) → H2*", "times": "6", "rev-vdW-DF2": [-0.14, 0.0, 4.8, 4.7, 4.7], "r²SCAN+rVV10": [-0.17, 0.0, 5.1, 5.0, 4.9], "optB88-vdW": [-0.11, 0.0, 4.4, 4.4, 4.5], "RPBE": [0.06, 0.06, 2.6, 2.9, 3.2]}, {"step": "H2* → 2 H*", "times": "6", "rev-vdW-DF2": [-0.97, 0.32, 10.5, 10.9, 11.2], "r²SCAN+rVV10": [-1.15, 0.31, 10.7, 11.1, 11.3], "optB88-vdW": [-0.96, 0.37, 10.1, 10.5, 10.9], "RPBE": [-0.93, 0.36, 10.1, 10.6, 10.9], "bonds_at_the_saddle": "H–H 1.20 Å", "log10_prefactor": 13.8}, {"step": "Br* + H* → HBr*", "times": "4", "rev-vdW-DF2": [2.02, 2.14, -8.5, -4.6, -1.8], "r²SCAN+rVV10": [2.25, 2.36, -10.8, -6.5, -3.4], "optB88-vdW": [2.01, 2.13, -8.4, -4.5, -1.7], "RPBE": [1.89, 1.99, -6.9, -3.2, -0.6], "bonds_at_the_saddle": "Br–H 1.47 Å", "log10_prefactor": 14.2}, {"step": "HBr* → HBr(g)", "times": "4", "rev-vdW-DF2": [0.33, 0.33, 11.7, 12.2, 12.5], "r²SCAN+rVV10": [0.32, 0.32, 11.8, 12.3, 12.6], "optB88-vdW": [0.35, 0.35, 11.5, 12.0, 12.3], "RPBE": [-0.12, 0.0, 13.0, 13.1, 13.1], "log10_prefactor": 15.1}, {"step": "Cl* + H* → HCl*", "times": "8", "rev-vdW-DF2": [2.0, 2.05, -7.4, -3.5, -0.8], "r²SCAN+rVV10": [2.19, 2.24, -9.5, -5.3, -2.3], "optB88-vdW": [1.99, 2.03, -7.3, -3.4, -0.7], "RPBE": [1.85, 1.85, -5.8, -2.2, 0.3], "bonds_at_the_saddle": "Cl–H 1.30 Å", "log10_prefactor": 14.5}, {"step": "HCl* → HCl(g)", "times": "8", "rev-vdW-DF2": [0.23, 0.23, 12.6, 12.9, 13.1], "r²SCAN+rVV10": [0.24, 0.24, 12.5, 12.8, 13.0], "optB88-vdW": [0.25, 0.25, 12.5, 12.8, 13.0], "RPBE": [-0.18, 0.0, 13.0, 13.1, 13.1], "log10_prefactor": 15.0}]}]}, "competing_reactions": {"fastest_steps_of_each_reactant_and_ligand": {"ZrBr4*": [{"step": "ZrBr4* + Si* → ZrBr3* + SiBr*", "rev-vdW-DF2": [-0.41, 0.31, 9.3, 9.9, 10.3], "r²SCAN+rVV10": [-0.46, 0.35, 8.9, 9.6, 10.0], "optB88-vdW": [-0.28, 0.31, 9.2, 9.8, 10.2], "RPBE": [-0.54, 0.47, 7.6, 8.4, 9.1], "bonds_at_the_saddle": "Zr–Br 3.19 Å, Br–Si 3.28 Å", "log10_prefactor": 12.6}, {"step": "ZrBr4* → ZrBr3* + Br*", "values": "as above"}, {"step": "ZrBr4* → ZrBr4(g)", "rev-vdW-DF2": [1.75, 1.75, -0.2, 2.9, 5.0], "r²SCAN+rVV10": [1.73, 1.73, 0.0, 3.0, 5.1], "optB88-vdW": [1.71, 1.71, 0.2, 3.2, 5.3], "RPBE": [0.05, 0.05, 13.0, 13.1, 13.1], "log10_prefactor": 18.2}], "SiCl4*": [{"step": "SiCl4* → SiCl4(g)", "rev-vdW-DF2": [0.36, 0.36, 12.4, 12.9, 13.1], "r²SCAN+rVV10": [0.38, 0.38, 12.3, 12.8, 13.1], "optB88-vdW": [0.47, 0.47, 11.2, 11.9, 12.4], "RPBE": [-0.21, 0.0, 13.0, 13.1, 13.1], "log10_prefactor": 16.1}, {"step": "SiCl4* → SiCl3* + Cl*", "values": "as above"}], "H2*": [{"step": "H2* → H2(g)", "rev-vdW-DF2": [0.14, 0.14, 13.0, 13.1, 13.1], "r²SCAN+rVV10": [0.17, 0.17, 13.0, 13.1, 13.1], "optB88-vdW": [0.11, 0.11, 13.0, 13.1, 13.1], "RPBE": [-0.06, 0.0, 13.0, 13.1, 13.1], "log10_prefactor": 14.3}, {"step": "H2* → 2 H*", "values": "as above"}, {"step": "H2* + Br* → HBr* + H*", "rev-vdW-DF2": [1.05, 1.37, -0.9, 1.5, 3.2], "r²SCAN+rVV10": [1.1, 1.42, -1.5, 1.0, 2.7], "optB88-vdW": [1.04, 1.36, -0.8, 1.5, 3.2], "RPBE": [0.96, 1.29, -0.2, 2.1, 3.7], "bonds_at_the_saddle": "H–H 0.91 Å, H–Br 1.82 Å", "log10_prefactor": 13.5}]}, "the_precursor_alone": {"about": "One dose and purge of the precursor on the clean face at 400 °C, in rev-vdW-DF2's simulation.", "gases_given_off_less_taken_up_per_nm2": {"ZrBr4(g)": -0.76}, "left_on_each_nm2": {"Si*": 4.2, "Br*": 3.0}, "one_of_its_routes": "ZrSi2(s) + ZrBr4(g) → 2 ZrSi(s) + 4 Br*", "steps": [{"step": "ZrBr4(g) → ZrBr4*", "values": "as above"}, {"step": "ZrBr4* → ZrBr3* + Br*", "values": "as above"}, {"step": "ZrBr3* → ZrBr2* + Br*", "values": "as above"}, {"step": "ZrBr2* → ZrBr* + Br*", "values": "as above"}, {"step": "ZrBr* → Zr* + Br*", "values": "as above"}, {"step": "Zr* → Zr(s)", "values": "as above"}, {"step": "ZrSi2(s) → ZrSi(s) + Si*", "times": "2", "reaction_energy_eV": {"rev-vdW-DF2": -0.1, "r²SCAN+rVV10": -0.19, "optB88-vdW": -0.13, "RPBE": -0.17}}, {"step": "1/2 Zr(s) + Si* → 1/2 ZrSi2(s)", "times": "2", "values": "as above"}]}, "by_thermodynamics": {"about": "Each reactant's most favourable overall reaction by itself or with the film, whatever its rate, among the calculated solids and this network's gases, by rev-vdW-DF2's free energy at 300 °C.", "ZrBr4": "none", "SiCl4": {"reaction": "ZrSi2(s) + SiCl4(g) → 3 Si(s) + ZrCl4(g)", "electronic energy, and free energy at 200, 300 and 400 °C with each gas at 1 bar, in eV": {"rev-vdW-DF2": [-0.61, -0.74, -0.77, -0.8], "r²SCAN+rVV10": [-0.61, -0.74, -0.77, -0.8], "optB88-vdW": [-0.98, -1.11, -1.14, -1.17], "RPBE": [-0.86, -0.99, -1.02, -1.05]}, "agreement": "The functionals agree on the sign at 300 °C, where they differ by up to 0.37 eV, or 40% of its mean size."}, "H2": "none"}, "decomposition_in_the_gas": {"method": "Single points in Gaussian bases in our DFT code, on PBE0-D3(BJ) structures, for the single steps that a search with the learned potential OrbMol-v2 found likeliest. Saddles have transition-state theory's rates, and bonds that break without one a ceiling, from rejoining at every collision. The rates are for 10 Pa of the vapour in 100 Pa of N2, and are forward ones alone, so less is lost where the products rejoin. Surfaces, chains and routes of several steps aren't counted, and can be far faster. Against 5 measured rates of silanes' and aluminium alkyls' eliminations at high pressure, the rates were off by a mean factor of 18.1 in ωB97M-V, 19.8 in PBE0-D3(BJ) and 86.0 in r²SCAN-D4. As free-energy barriers, in ωB97M-V, 8 differences between them of over 0.2 eV (0.68 on average) were 29% off, and 100% had the right sign. So ωB97M-V missed our pass mark (tenfold, with differences under 50% off and 85% right in sign). No transition metal's rate was checked, nor the slowing at low pressure. These rates aren't in the simulation.", "ZrBr4": {"fastest_at_400_°C": "ZrBr4 → ZrBr3 + Br", "log10 of a ceiling on the calculated channels' forward rate per second at 200, 300 and 400 °C": {"ωB97M-V": [-26.1, -18.9, -14.0], "PBE0-D3(BJ)": [-27.4, -20.0, -14.9], "r²SCAN-D4": [-28.3, -20.7, -15.5], "ωB97M(2)": [-27.6, -20.1, -15.0], "CCSD(T)": [-27.6, -20.1, -15.0]}}, "SiCl4": {"fastest_at_400_°C": "SiCl4 → SiCl3 + Cl", "log10 of a ceiling on the calculated channels' forward rate per second at 200, 300 and 400 °C": {"ωB97M-V": [-33.7, -25.2, -19.3], "PBE0-D3(BJ)": [-31.8, -23.6, -18.0], "r²SCAN-D4": [-31.6, -23.5, -17.9], "ωB97M(2)": [-33.3, -24.9, -19.1], "CCSD(T)": [-32.7, -24.4, -18.6]}}, "H2": {"fastest_at_400_°C": "H2 → 2 H", "log10 of a ceiling on the calculated channels' forward rate per second at 200, 300 and 400 °C": {"ωB97M-V": [-39.8, -31.6, -25.8], "PBE0-D3(BJ)": [-38.0, -30.1, -24.5], "r²SCAN-D4": [-39.4, -31.3, -25.6], "ωB97M(2)": [-39.8, -31.6, -25.8], "CCSD(T)": [-40.2, -31.9, -26.1]}}}}, "simulated_growth": {"about": "Simulated every 25 °C. Growth is the metal's atoms a nm² in the last cycle, and counts from 0.15. It's unlimited, as in chemical vapour deposition, if it's over 30 or if a dose of the precursor by itself still deposits over a quarter as much after 200 to 1,900 s of it, on the shared steps, which lack any traps or routes that this cycle's add. That deposit may then still be changing, by tenfold or more. What one reactant deposits otherwise is named at about that share, and etching is a net loss of the metal. Such rates assume an endless supply of gas. Self-limited growth needn't be saturated, since the cycle may clear the residues that stop a reactant by itself. A window is where growth is self-limited, the metal's share of the deposit is within 9 at.% of the film's, the precursor doesn't go on depositing with its residues, and no foreign solid is named. One is named only if it's favoured at the end of every dose (in unlimited growth, of the precursor's), among the elements and the incomplete set of compounds, nearly all binary, that were calculated. The face also has to hold over one atom a nm² of each of its foreign elements, even if only in whole ligands, so a solid may be favoured within a window too. Of several, the one that gains most for each of its atoms is named, though another may be more stable. All four functionals put every checked deposition from a halide, a carbonyl or RuO4 too far uphill, by about half of its enthalpy's mean size, so a lack of growth, or etching, may be false even where they agree.", "rev-vdW-DF2": {"outcomes": {"50 to 600 °C": "no growth of ZrSi2", "625 °C": "etching", "650 °C": "etching; a dose converts or removes nearly all of the main solid within reach, so the amounts may depend on that assumed depth"}, "°C": [100, 150, 200, 250, 300, 350, 400], "Zr in a cycle": [0, 0, 0, 0, -0.006, 0, 0.015], "Si in a cycle": [0.0078, 0.011, 0.0095, 0, -0.006, 0.0059, 0.028], "Zr from the precursor alone": [0, 0, 0.028, 0, 0, 0, 0], "still_changing_in_the_last_cycle": "175 and 300 to 325 °C", "at_400_°C_where_the_cycles_give_no_growth": {"left_on_each_nm2": {"Si*": 6.6, "Br*": 3.1}, "most_limiting_step": "Br* + H* → HBr*, in the dose and purge of H2. Its barrier on the bare face is 2.14 eV. Made ten times faster both ways, it raises the growth a few cycles later from 0.015 to 0.057, the most of 15 tried that pile up no residue. Over the last 20 of 200 more cycles the mean growth is 0.056 with that haste, and 0.015 without."}}, "r²SCAN+rVV10": {"outcomes": {"50 to 550 °C": "no growth of ZrSi2", "575 to 625 °C": "self-limited growth, off the film's composition", "650 °C": "no growth of ZrSi2"}, "°C": [100, 150, 200, 250, 300, 350, 400], "Zr in a cycle": [0, 0, 0, 0, 0, 0, 0], "Si in a cycle": [0, 0, 0, 0.0063, 0, 0.0051, 0.02], "Zr from the precursor alone": [0, 0, 0, 0.023, 0, 0, 0], "at_400_°C_where_the_cycles_give_no_growth": {"left_on_each_nm2": {"Si*": 6.3, "Br*": 3.3, "Cl*": 0.15}, "most_limiting_step": "Br* + H* → HBr*, in the dose and purge of H2. Its barrier on the bare face is 2.36 eV. Made ten times faster both ways, it raises the growth a few cycles later from -0.0035 to 0.014, the most of 16 tried that pile up no residue. Over the last 20 of 200 more cycles the mean growth is 0.014 with that haste, and 0.0039 without."}}, "optB88-vdW": {"outcomes": {"50 to 575 °C": "no growth of ZrSi2", "600 °C": "etching", "625 to 650 °C": "etching; a dose converts or removes nearly all of the main solid within reach, so the amounts may depend on that assumed depth"}, "°C": [100, 150, 200, 250, 300, 350, 400], "Zr in a cycle": [0, 0, 0, 0, -0.0072, 0, 0], "Si in a cycle": [0.0085, 0.011, 0.0098, 0, -0.0087, 0, 0.0062], "Zr from the precursor alone": [0, 0, 0.017, 0.017, 0, 0, 0], "still_changing_in_the_last_cycle": "300 to 325 °C", "at_400_°C_where_the_cycles_give_no_growth": {"left_on_each_nm2": {"Si*": 6.6, "Br*": 2.7}, "most_limiting_step": "Br* + H* → HBr*, in the dose and purge of H2. Its barrier on the bare face is 2.13 eV. Made ten times faster both ways, it raises the growth a few cycles later from 0.0031 to 0.025, the most of 15 tried that pile up no residue. Over the last 20 of 200 more cycles the mean growth is 0.024 with that haste, and 0.0031 without."}}, "RPBE": {"outcomes": {"50 to 650 °C": "no growth of ZrSi2"}, "°C": [100, 150, 200, 250, 300, 350, 400], "Zr in a cycle": [0, 0, 0, 0, 0, 0, 0], "Si in a cycle": [0, 0, 0, 0, 0, 0, 0], "Zr from the precursor alone": [0, 0, 0, 0, 0, 0, 0], "still_changing_in_the_last_cycle": "525 to 575 °C", "at_400_°C_where_the_cycles_give_no_growth": {"left_on_each_nm2": {"Si*": 6.1, "Br*": 0.39}, "most_limiting_step": "Br* + H* → HBr*, in the dose and purge of H2. Its barrier on the bare face is 1.99 eV. Made ten times faster both ways, it raises the growth a few cycles later from 0.0042 to 0.012, the most of 7 tried that pile up no residue. Over the last 20 of 200 more cycles the mean growth is 0.0098 with that haste, and 0.0036 without."}}, "rev-vdW-DF2, if every adsorbate crowds every other": {"50 to 550 °C": "no growth of ZrSi2", "575 to 625 °C": "etching", "650 °C": "etching; a dose converts or removes nearly all of the main solid within reach, so the amounts may depend on that assumed depth"}, "rev-vdW-DF2, if a metal atom can join or leave the film with one halogen, as at a kink": {"50 to 600 °C": "no growth of ZrSi2", "625 °C": "etching", "650 °C": "etching; a dose converts or removes nearly all of the main solid within reach, so the amounts may depend on that assumed depth"}}, "one_simulated_cycle": {"about": "Cycle 37 of rev-vdW-DF2's simulation at 400 °C, on each nm². Only the largest amounts are given.", "doses": [{"dose": "ZrBr4", "gases_given_off_less_taken_up": {"ZrBr4(g)": -0.043}, "left_after_its_purge": {"Si*": 6.6, "Br*": 3.3}, "change_in_solids": {"ZrSi(s)": 0.084, "ZrSi2(s)": -0.043}}, {"dose": "SiCl4", "gases_given_off_less_taken_up": {"SiCl4(g)": -0.042, "ZrCl4(g)": 0.016, "SiCl2(g)": 0.012}, "left_after_its_purge": {"Si*": 6.4, "Br*": 3.2, "Cl*": 0.08}, "change_in_solids": {"ZrSi(s)": -0.21, "ZrSi2(s)": 0.2}}, {"dose": "H2", "gases_given_off_less_taken_up": {"HBr(g)": 0.14, "H2(g)": -0.099, "HCl(g)": 0.056, "ZrCl4(g)": 0.005}, "left_after_its_purge": {"Si*": 6.6, "Br*": 3.1}, "change_in_solids": {"ZrSi2(s)": -0.14, "ZrSi(s)": 0.13}}]}, "simulated_window_up_to_400_°C": {"rev-vdW-DF2": "none", "r²SCAN+rVV10": "none", "optB88-vdW": "none", "RPBE": "none", "agreement": "No functional has one.", "rev-vdW-DF2, if every adsorbate crowds every other": "none", "rev-vdW-DF2, if a metal atom can join or leave the film with one halogen, as at a kink": "none"}}